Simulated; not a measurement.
{"formula": "Ag2ScGaSe4", "space_group": "I-4", "property": "surface energy and band edges", "of": {"face": "(1 0 2)", "terminations": ["Ag2ScGaSe3, with Se at 0.15 Å beneath it as cut", "Se, with Ag2ScGaSe3 at 0.15 Å beneath it as cut"]}, "method": {"name": "r²SCAN+rVV10 on a slab", "program": "dft"}, "notes": ["The cut breaks 4.0 Ag–Se (2.63 to 2.65 Å), 2.0 Ga–Se (2.41 Å) and 2.0 Sc–Se (2.57 Å) bonds per nm², for the two new faces together.", "The slab's two sides differ, so its energy and stress are their means, and any pair of numbers is in the order of the terminations.", "The slab is bare and stoichiometric. A learned potential (PET-OMat) chose its cut and starting positions, from which r²SCAN+rVV10 relaxed it, with its middle held.", "The remaining notes are on the crystal's structure and ground state.", "r²SCAN+rVV10 puts Cu's and Ag's filled d levels too high, so such a compound's gap is typically 0.6 to 1.1 eV too narrow, and can close."], "caution": "Some of these results are doubtful; see the notes after them.", "values": {"mean_surface_energy_J_per_m2": null, "ionisation_energy_eV": null, "electron_affinity_eV": null}, "structure": {"cell": {"a": 5.967, "c": 11.615}, "sites": [["Ag", "2a", 0, 0, 0], ["Ag", "2c", 0, 0.5, 0.25], ["Sc", "2b", 0, 0, 0.5], ["Ga", "2d", 0, 0.5, 0.75], ["Se", "8g", 0.2278, 0.263, 0.63]], "relaxed_in": "r²SCAN+rVV10", "starting_structure": "a calculated one from the Alexandria database", "slab": {"atoms": 64, "thickness_A": 16.6, "surface_cell": {"a": 5.97, "b": 16.65, "gamma": 90.0}}}, "ground_state": {"method": "r²SCAN+rVV10", "program": "dft", "energy_above_hull_meV_per_atom": 101, "magnetic_order": "none"}, "notes_on_the_results": {"notes": ["More than 3.5 Å below the face, neighbouring atoms move 0.8 Å against each other as the slab relaxes, so it may no longer be a piece of this crystal. So its figures are unreliable, and none is given as a value."], "on_the_method": {"known_error": "None applies, since it gives no value."}}, "run_times": {"this_property": ["The learned potential PET-OMat, first guess at the structure, which DFT may not use (8 atoms): 10 s on 4 vCPUs (AMD EPYC).", "The learned potential PET-OMat, screening and relaxations of candidate slabs, 3 runs (at most 128 atoms): from 90 s (1 face) to 7.6 min (14 faces) on 16 vCPUs (AMD EPYC), summing to 11 min.", "r²SCAN+rVV10 single point, 12 runs (cell with vacuum): from 13 s (32 atoms, 12 k-points) to 90 s (64 atoms, 8 k-points) on 16 vCPUs, summing to 7.5 min.", "r²SCAN+rVV10 single point, 5 runs: from 11 s (8 atoms, 60 k-points) to 41 s (24 atoms, 4 k-points, cell with vacuum) on 4 vCPUs, summing to 2.2 min.", "r²SCAN+rVV10 relaxation in a fixed cell, 8 runs (cell with vacuum): from 21 s (24 atoms, 9 k-points, 6 steps) to 2.9 min (40 atoms, 9 k-points, 11 steps) on 16 vCPUs, summing to 9.6 min.", "r²SCAN+rVV10 single point with band energies, 4 runs (cell with vacuum): from 44 s (40 atoms, 9 k-points, bands at 20 k-points) to 3.7 min (64 atoms, 8 k-points, bands at 22 k-points) on 16 vCPUs, summing to 8.1 min.", "r²SCAN+rVV10 single point with band energies, 2 runs (8 atoms, bands at 1 k-point): 7 s (32 k-points) and 12 s (4×4×4 k-mesh) on 4 vCPUs.", "HSE06 single point with band energies (8 atoms, 4×4×4 k-mesh, bands at 2 k-points): 31 s on 16 vCPUs (AMD EPYC).", "HSE06 single point, 2 runs (24 atoms, cell with vacuum): 66 s (4 k-points) and 1.9 min (6 k-points) on 16 vCPUs (Intel Xeon).", "Together these used 11 vCPU-hours.", "These runs were for 4 cuts of its faces together."]}}